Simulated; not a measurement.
{"series": "Responses to fields and strains: ZrO2 with 1 X on cation sites and 2 uncompensated anion vacancies, in a cell of 32 formula units, stress-free", "what_changes": "the element X", "about": "These values are gathered from the members' own records, and the series may have further members that aren't given here. A pair of members is compared in the methods that have both. The methods disagree on it if two put it in opposite orders, each by more than any stated margin, and it's otherwise too close to tell if one is within that margin. Signs are counted likewise. A percentage is null where the mean size is within the margin. Agreement between methods doesn't show that they're right.", "quantities": [{"quantity": "the polar phase's mean static permittivity", "methods_and_checks": ["DFT, for one domain at 0 K, from structures that the learned potential PET-MAD proposed. Each functional has its own relaxations. Against measurements, the static permittivity of stress-free cells in r²SCAN+rVV10 had errors of −31 to +145% (8 values) in HfO2 and its alloys and −11 to +27% (6 values) in ZrO2 and its alloys."], "members": [{"member": "Si", "r²SCAN+rVV10": 25.7, "r²SCAN": 26.7, "PBEsol": 26.8, "LDA": 25.3, "HSE06": 25.8}, {"member": "Ge", "r²SCAN+rVV10": 25.4, "r²SCAN": 26.2, "PBEsol": 26.8, "LDA": 25.2, "HSE06": 25.2}, {"member": "Sn", "r²SCAN+rVV10": 27.1, "r²SCAN": 28.3, "PBEsol": 28.3, "LDA": 26.5, "HSE06": 26.6}], "agreement": {"margin": 0.3, "all methods": {"on_each_member's_sign": {"agree": 3, "disagree": 0}, "on_each_pair's_order": {"agree": 2, "disagree": 0, "too_close_to_tell": 1}}, "r²SCAN against r²SCAN+rVV10": {"on_each_member's_sign": {"agree": 3, "disagree": 0}, "on_each_pair's_order": {"agree": 2, "disagree": 0, "too_close_to_tell": 1}, "mean_difference": 1.0, "mean_absolute_difference_as_percent_of_the_mean_size": 3.8, "mean_absolute_difference_in_changes_between_members_as_percent_of_their_mean_size": 23.5}, "PBEsol against r²SCAN+rVV10": {"on_each_member's_sign": {"agree": 3, "disagree": 0}, "on_each_pair's_order": {"agree": 2, "disagree": 0, "too_close_to_tell": 1}, "mean_difference": 1.23, "mean_absolute_difference_as_percent_of_the_mean_size": 4.7, "mean_absolute_difference_in_changes_between_members_as_percent_of_their_mean_size": 17.6}, "LDA against r²SCAN+rVV10": {"on_each_member's_sign": {"agree": 3, "disagree": 0}, "on_each_pair's_order": {"agree": 2, "disagree": 0, "too_close_to_tell": 1}, "mean_difference": -0.4, "mean_absolute_difference_as_percent_of_the_mean_size": 1.5, "mean_absolute_difference_in_changes_between_members_as_percent_of_their_mean_size": 23.5}, "HSE06 against r²SCAN+rVV10": {"on_each_member's_sign": {"agree": 3, "disagree": 0}, "on_each_pair's_order": {"agree": 2, "disagree": 0, "too_close_to_tell": 1}, "mean_difference": -0.2, "mean_absolute_difference_as_percent_of_the_mean_size": 1.0, "mean_absolute_difference_in_changes_between_members_as_percent_of_their_mean_size": 35.3}}}, {"quantity": "the polar phase's e33, in C/m²", "methods_and_checks": ["DFT, for one domain at 0 K, from structures that the learned potential PET-MAD proposed. Each functional has its own relaxations. Signs are for an axis along the polarisation, as counted from the fluorite structure. This quantity wasn't checked against measurements in HfO2 or ZrO2."], "members": [{"member": "Si", "r²SCAN+rVV10": -2.01, "r²SCAN": -1.77, "PBEsol": -1.92, "LDA": -2.18, "HSE06": -1.61}, {"member": "Ge", "r²SCAN+rVV10": -1.66, "r²SCAN": -1.44, "PBEsol": -1.59, "LDA": -1.87, "HSE06": -1.34}, {"member": "Sn", "r²SCAN+rVV10": -1.88, "r²SCAN": -1.68, "PBEsol": -1.76, "LDA": -2.02, "HSE06": -1.55}], "agreement": {"margin": 0.015, "all methods": {"on_each_member's_sign": {"agree": 3, "disagree": 0}, "on_each_pair's_order": {"agree": 3, "disagree": 0}}, "r²SCAN against r²SCAN+rVV10": {"on_each_member's_sign": {"agree": 3, "disagree": 0}, "on_each_pair's_order": {"agree": 3, "disagree": 0}, "mean_difference": 0.22, "mean_absolute_difference_as_percent_of_the_mean_size": 11.9, "mean_absolute_difference_in_changes_between_members_as_percent_of_their_mean_size": 11.4}, "PBEsol against r²SCAN+rVV10": {"on_each_member's_sign": {"agree": 3, "disagree": 0}, "on_each_pair's_order": {"agree": 3, "disagree": 0}, "mean_difference": 0.0933, "mean_absolute_difference_as_percent_of_the_mean_size": 5.0, "mean_absolute_difference_in_changes_between_members_as_percent_of_their_mean_size": 14.3}, "LDA against r²SCAN+rVV10": {"on_each_member's_sign": {"agree": 3, "disagree": 0}, "on_each_pair's_order": {"agree": 3, "disagree": 0}, "mean_difference": -0.173, "mean_absolute_difference_as_percent_of_the_mean_size": 9.4, "mean_absolute_difference_in_changes_between_members_as_percent_of_their_mean_size": 20.0}, "HSE06 against r²SCAN+rVV10": {"on_each_member's_sign": {"agree": 3, "disagree": 0}, "on_each_pair's_order": {"agree": 3, "disagree": 0}, "mean_difference": 0.35, "mean_absolute_difference_as_percent_of_the_mean_size": 18.9, "mean_absolute_difference_in_changes_between_members_as_percent_of_their_mean_size": 22.9}}}, {"quantity": "the polar phase's d33 with its plane clamped, in pm/V", "methods_and_checks": ["DFT, for one domain at 0 K, from structures that the learned potential PET-MAD proposed. Each functional has its own relaxations. Signs are for an axis along the polarisation, as counted from the fluorite structure. This quantity wasn't checked against measurements in HfO2 or ZrO2."], "members": [{"member": "Si", "r²SCAN+rVV10": -5.86, "r²SCAN": -5.08, "PBEsol": -5.81, "LDA": -6.49, "HSE06": -4.42}, {"member": "Ge", "r²SCAN+rVV10": -4.86, "r²SCAN": -4.17, "PBEsol": -4.84, "LDA": -5.56, "HSE06": -3.69}, {"member": "Sn", "r²SCAN+rVV10": -5.44, "r²SCAN": -4.79, "PBEsol": -5.28, "LDA": -5.93, "HSE06": -4.27}], "agreement": {"margin": 0.05, "all methods": {"on_each_member's_sign": {"agree": 3, "disagree": 0}, "on_each_pair's_order": {"agree": 3, "disagree": 0}}, "r²SCAN against r²SCAN+rVV10": {"on_each_member's_sign": {"agree": 3, "disagree": 0}, "on_each_pair's_order": {"agree": 3, "disagree": 0}, "mean_difference": 0.707, "mean_absolute_difference_as_percent_of_the_mean_size": 13.1, "mean_absolute_difference_in_changes_between_members_as_percent_of_their_mean_size": 13.0}, "PBEsol against r²SCAN+rVV10": {"on_each_member's_sign": {"agree": 3, "disagree": 0}, "on_each_pair's_order": {"agree": 3, "disagree": 0}, "mean_difference": 0.0767, "mean_absolute_difference_as_percent_of_the_mean_size": 1.4, "mean_absolute_difference_in_changes_between_members_as_percent_of_their_mean_size": 14.0}, "LDA against r²SCAN+rVV10": {"on_each_member's_sign": {"agree": 3, "disagree": 0}, "on_each_pair's_order": {"agree": 3, "disagree": 0}, "mean_difference": -0.607, "mean_absolute_difference_as_percent_of_the_mean_size": 11.3, "mean_absolute_difference_in_changes_between_members_as_percent_of_their_mean_size": 21.0}, "HSE06 against r²SCAN+rVV10": {"on_each_member's_sign": {"agree": 3, "disagree": 0}, "on_each_pair's_order": {"agree": 3, "disagree": 0}, "mean_difference": 1.26, "mean_absolute_difference_as_percent_of_the_mean_size": 23.4, "mean_absolute_difference_in_changes_between_members_as_percent_of_their_mean_size": 27.0}}}, {"quantity": "the tetragonal phase's mean static permittivity", "methods_and_checks": ["DFT, for one domain at 0 K, from structures that the learned potential PET-MAD proposed. Each functional has its own relaxations. Against measurements, the static permittivity of stress-free cells in r²SCAN+rVV10 had errors of −31 to +145% (8 values) in HfO2 and its alloys and −11 to +27% (6 values) in ZrO2 and its alloys."], "members": [{"member": "Si", "r²SCAN+rVV10": 39.7, "r²SCAN": 45.2, "PBEsol": 41.8, "LDA": 33.7, "HSE06": 42.7}, {"member": "Ge", "r²SCAN+rVV10": 44.7, "r²SCAN": 49.1, "PBEsol": 48.2, "LDA": 37.7, "HSE06": 46.7}, {"member": "Sn", "r²SCAN+rVV10": 46.0, "r²SCAN": 50.5, "PBEsol": 49.6, "LDA": 39.6, "HSE06": 47.5}], "agreement": {"margin": 0.4, "all methods": {"on_each_member's_sign": {"agree": 3, "disagree": 0}, "on_each_pair's_order": {"agree": 3, "disagree": 0}}, "r²SCAN against r²SCAN+rVV10": {"on_each_member's_sign": {"agree": 3, "disagree": 0}, "on_each_pair's_order": {"agree": 3, "disagree": 0}, "mean_difference": 4.8, "mean_absolute_difference_as_percent_of_the_mean_size": 11.0, "mean_absolute_difference_in_changes_between_members_as_percent_of_their_mean_size": 17.5}, "PBEsol against r²SCAN+rVV10": {"on_each_member's_sign": {"agree": 3, "disagree": 0}, "on_each_pair's_order": {"agree": 3, "disagree": 0}, "mean_difference": 3.07, "mean_absolute_difference_as_percent_of_the_mean_size": 7.1, "mean_absolute_difference_in_changes_between_members_as_percent_of_their_mean_size": 23.8}, "LDA against r²SCAN+rVV10": {"on_each_member's_sign": {"agree": 3, "disagree": 0}, "on_each_pair's_order": {"agree": 3, "disagree": 0}, "mean_difference": -6.47, "mean_absolute_difference_as_percent_of_the_mean_size": 14.9, "mean_absolute_difference_in_changes_between_members_as_percent_of_their_mean_size": 15.9}, "HSE06 against r²SCAN+rVV10": {"on_each_member's_sign": {"agree": 3, "disagree": 0}, "on_each_pair's_order": {"agree": 3, "disagree": 0}, "mean_difference": 2.17, "mean_absolute_difference_as_percent_of_the_mean_size": 5.0, "mean_absolute_difference_in_changes_between_members_as_percent_of_their_mean_size": 23.8}}}, {"quantity": "the monoclinic phase's mean static permittivity", "methods_and_checks": ["DFT, for one domain at 0 K, from structures that the learned potential PET-MAD proposed. Each functional has its own relaxations. Against measurements, the static permittivity of stress-free cells in r²SCAN+rVV10 had errors of −31 to +145% (8 values) in HfO2 and its alloys and −11 to +27% (6 values) in ZrO2 and its alloys."], "members": [{"member": "Si", "r²SCAN+rVV10": 20.3, "r²SCAN": 20.5, "PBEsol": 21.3, "LDA": 20.3, "HSE06": 19.6}, {"member": "Ge", "r²SCAN+rVV10": 19.6, "r²SCAN": 19.9, "PBEsol": 20.6, "LDA": 19.6, "HSE06": 19.1}, {"member": "Sn", "r²SCAN+rVV10": 20.0, "r²SCAN": 20.4, "PBEsol": 20.9, "LDA": 19.8, "HSE06": 19.7}], "agreement": {"margin": 0.2, "all methods": {"on_each_member's_sign": {"agree": 3, "disagree": 0}, "on_each_pair's_order": {"agree": 1, "disagree": 0, "too_close_to_tell": 2}}, "r²SCAN against r²SCAN+rVV10": {"on_each_member's_sign": {"agree": 3, "disagree": 0}, "on_each_pair's_order": {"agree": 2, "disagree": 0, "too_close_to_tell": 1}, "mean_difference": 0.3, "mean_absolute_difference_as_percent_of_the_mean_size": 1.5, "mean_absolute_difference_in_changes_between_members_as_percent_of_their_mean_size": 28.6}, "PBEsol against r²SCAN+rVV10": {"on_each_member's_sign": {"agree": 3, "disagree": 0}, "on_each_pair's_order": {"agree": 3, "disagree": 0}, "mean_difference": 0.967, "mean_absolute_difference_as_percent_of_the_mean_size": 4.8, "mean_absolute_difference_in_changes_between_members_as_percent_of_their_mean_size": 14.3}, "LDA against r²SCAN+rVV10": {"on_each_member's_sign": {"agree": 3, "disagree": 0}, "on_each_pair's_order": {"agree": 2, "disagree": 0, "too_close_to_tell": 1}, "mean_difference": -0.0667, "mean_absolute_difference_as_percent_of_the_mean_size": 0.3, "mean_absolute_difference_in_changes_between_members_as_percent_of_their_mean_size": 28.6}, "HSE06 against r²SCAN+rVV10": {"on_each_member's_sign": {"agree": 3, "disagree": 0}, "on_each_pair's_order": {"agree": 2, "disagree": 0, "too_close_to_tell": 1}, "mean_difference": -0.5, "mean_absolute_difference_as_percent_of_the_mean_size": 2.5, "mean_absolute_difference_in_changes_between_members_as_percent_of_their_mean_size": 57.1}}}]}